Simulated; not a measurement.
{"formula": "ScMg5", "space_group": "C2/m", "property": "relaxed structure and formation energy", "method": {"name": "r²SCAN", "program": "dft", "known_error": "On alloys and other crystals with few anions or none in our tests, it missed measured formation enthalpies by 0.05 eV per atom and volumes by 1.5% on average. Its competing phases and elements may have used any of our builds. Put on one zero, their energies agreed within 0.13 meV per atom in nine of ten, but about one magnetic run in fifty ended in another state."}, "notes": ["A learned potential took the relaxation's first steps, and DFT finished it. No distortion of lower symmetry was looked for, except any that an order of spins or orbitals brings, so the crystal may be unstable against one.", "The hull is built from a list of measured and predicted phases of these elements, in the same method. Most of those were relaxed by a learned potential and then loosely by DFT, which in a few left the potential's cell as it was.", "In our tests the cohesive energies of 22 transition metals missed by 0.4 eV per atom on average, and a compound carries its elements' errors in proportion.", "The states at the Fermi level are averaged over about 0.1 eV.", "A label such as Mg1 counts that element's sites, in the structure's order.", "The formation energy is relative to hcp Sc (ferromagnetic in r²SCAN, unlike the real metal; the moments lower that metal by about 40 meV per Sc atom) and hcp Mg."], "values": {"formation_energy_eV_per_atom": 0.001, "energy_above_hull_meV_per_atom": 23, "cohesive_energy_eV_per_atom": 2.1, "band_gap_eV": 0.0, "states_at_fermi_level_per_eV_per_atom": 0.52, "unenhanced_sommerfeld_coefficient_mJ_per_K2_per_mol_of_atoms": 1.24, "density_g_per_cm3": 2.02, "volume_Å3_per_atom": 22.85, "magnetic_order": "none", "dimensions_of_bonding": 3, "is_polar": false, "nearest_neighbours_Å": {"Mg–Mg": 3.05, "Sc–Mg": 3.11}, "neighbours": {"Sc": "10 Mg (4 at 3.11, 4 at 3.12 and 2 at 3.41 Å) and 2 Sc at 3.61 Å", "Mg1": "12 Mg (8 at 3.11 to 3.15 and 4 at 3.61 to 3.66 Å) and 2 Sc at 3.41 Å", "Mg2": "11 Mg at 3.05 to 3.66 Å and 2 Sc at 3.11 Å", "Mg3": "10 Mg at 3.05 to 3.61 Å and 2 Sc at 3.12 Å"}, "lowest_mixture_of_other_formulas": [{"formula": "ScMg7", "space_group": "I4/mmm", "share_of_atoms": 0.667, "formation_energy_eV_per_atom": -0.017, "structure_is_from": "Alexandria"}, {"formula": "ScMg3", "space_group": "P6_3/mmc", "share_of_atoms": 0.333, "formation_energy_eV_per_atom": -0.033, "structure_is_from": "the Materials Project"}], "energy_above_that_mixture_meV_per_atom": 23}, "structure": {"cell": {"a": 11.67, "b": 3.612, "c": 6.823, "beta": 107.58}, "sites": [["Sc", "2a", 0, 0, 0], ["Mg", "2c", 0, 0, 0.5], ["Mg", "4i", 0.3293, 0, 0.6669], ["Mg", "4i", 0.3307, 0, 0.1643]], "relaxed_in": "r²SCAN", "before_relaxation": {"source": "a calculated one from the Alexandria database", "space_group": "C2/m", "cell": {"a": 11.649, "b": 3.653, "c": 6.818, "beta": 107.59}, "sites": [["Sc", "2a", 0, 0, 0], ["Mg", "2c", 0, 0, 0.5], ["Mg", "4i", 0.3299, 0, 0.6674], ["Mg", "4i", 0.3316, 0, 0.1644]]}}, "notes_on_the_results": {"notes": ["Another structure of this formula, one from Alexandria in space group Cmmm, lies 14 meV per atom below the crystal. That structure has a formation energy of −0.013 eV per atom and 22.8 Å³ per atom, and is listed with 6 atoms in its primitive cell. On its own mesh of k-points, that structure's gap is zero in r²SCAN.", "No lower state came from starting with parallel or opposed spins."]}, "run_times": {"relaxation_and_ground_state": ["The learned potential PET-MAD, first guess at the structure, which DFT may not use (6 atoms): 9 s on 4 vCPUs (AMD EPYC).", "r²SCAN single point, 9 runs (6 atoms): from 7 s (225 k-points, light settings) to 20 s (756 k-points) on 4 vCPUs (Intel Xeon), summing to 1.8 min.", "r²SCAN single point, 4 runs (12 atoms, spin-polarised, light settings): from 5 s to 9 s (both of those: 120 k-points) on 16 vCPUs, summing to 28 s.", "r²SCAN relaxation, 2 runs (6 atoms): 6 s (288 k-points, 6 steps) and 12 s (756 k-points, 5 steps) on 16 vCPUs (Intel Xeon).", "r²SCAN single point with band energies (6 atoms, 392 k-points, bands at 463 k-points): 18 s on 16 vCPUs (Intel Xeon).", "Together these used 25 vCPU-minutes."]}}